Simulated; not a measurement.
{"formula": "Sr2La3CuFe4O15", "space_group": "R-3m", "property": "relaxed structure and formation energy", "method": {"name": "r²SCAN+U (U = 2.5 eV on Fe)", "program": "dft", "known_error": "On oxides and halides with a U in our tests, it missed measured formation enthalpies by 0.03 eV per atom and volumes by 1% on average. Its competing phases and elements may have used any of our builds. Put on one zero, their energies agreed within 0.13 meV per atom in nine of ten, but about one magnetic run in fifty ended in another state."}, "notes": ["A learned potential took the relaxation's first steps, and DFT finished it. No distortion of lower symmetry was looked for, except any that an order of spins or orbitals brings, so the crystal may be unstable against one.", "The hull is built from a list of measured and predicted phases of these elements, in the same method. Most of those were relaxed by a learned potential and then loosely by DFT, which in a few left the potential's cell as it was.", "The energies of the metals with a U, and of O₂, F₂ and Cl₂, each have a shift that is fitted to measured formation enthalpies.", "The states at the Fermi level are averaged over about 0.1 eV.", "A label such as La1 counts that element's sites, in the structure's order.", "Our list of phases has no other structure of this formula, so none was compared.", "The relaxed crystal is itself among the listed phases, one from the Materials Project.", "r²SCAN binds monovalent Cu in oxides too weakly against divalent Cu and the metal, by about 0.1 eV for each Cu atom in our test against measurement. So it makes Cu₂O unstable against CuO and Cu, though the real one is stable.", "r²SCAN+U can choose the wrong magnetic order, or give one to a crystal that really has none."], "caution": "Some of these results are doubtful; see the notes after them.", "values": {"formation_energy_eV_per_atom": -2.493, "energy_above_hull_meV_per_atom": 17, "band_gap_eV": 0.0, "states_at_fermi_level_per_eV_per_atom": 0.09, "unenhanced_sommerfeld_coefficient_mJ_per_K2_per_mol_of_atoms": 0.2, "density_g_per_cm3": 6.38, "volume_Å3_per_atom": 11.65, "magnetic_order": "ferrimagnetic", "kind_of_order_is_decided_in_this_method": true, "net_moment_μB_per_formula_unit": 16.0, "dimensions_of_bonding": 3, "is_polar": false, "nearest_neighbours_Å": {"Fe–O": 1.92, "Cu–O": 1.95, "La–O": 2.66, "Sr–O": 2.74}, "neighbours": {"Sr": "12 O (6 at 2.74, 3 at 2.76 and 3 at 2.77 Å) [SrO₁₂ cuboctahedron]", "La1 and La2": "12 O at 2.66 to 2.79 Å [LaO₁₂ cuboctahedron]", "Cu": "6 O at 1.95 Å [CuO₆ octahedron]", "Fe1 and Fe2": "6 O at 1.92 to 1.96 Å [FeO₆ octahedron]", "O1 and O3": "2 Fe at 1.92 to 1.96 Å (179 to 180° apart), 2 La at 2.72 to 2.79 Å and 2 Sr at 2.74 to 2.77 Å", "O2": "1 Fe at 1.92 Å, 1 Cu at 1.95 Å (Fe–O–Cu 177°), 3 La (1 at 2.66 and 2 at 2.74 Å) and 1 Sr at 2.76 Å"}, "shortest_distances_of_other_pairs_Å": {"La–Fe": 3.3, "Sr–Cu": 3.32, "La–Cu": 3.34, "Sr–Fe": 3.35, "La–La": 3.83, "Cu–Fe": 3.87, "Fe–Fe": 3.88, "Sr–La": 3.88}, "lowest_mixture_of_other_formulas": [{"formula": "Sr3LaFe4O12", "space_group": "Im-3m", "share_of_atoms": 0.533, "formation_energy_eV_per_atom": -2.396, "structure_is_by_analogy": true}, {"formula": "La2CuFeO6", "space_group": "P2_1/c", "share_of_atoms": 0.4, "formation_energy_eV_per_atom": -2.605, "structure_is_by_analogy": true}, {"formula": "LaFeO3", "space_group": "Pnma", "share_of_atoms": 0.067, "formation_energy_eV_per_atom": -2.848, "structure_is_from": "the Materials Project"}], "energy_above_that_mixture_meV_per_atom": 17}, "structure": {"cell": {"a": 5.485, "c": 33.543}, "sites": [["Sr", "6c", 0, 0, 0.401], ["La", "3a", 0, 0, 0], ["La", "6c", 0, 0, 0.1987], ["Cu", "3b", 0, 0, 0.5], ["Fe", "6c", 0, 0, 0.1003], ["Fe", "6c", 0, 0, 0.2999], ["O", "9e", 0.5, 0, 0], ["O", "18h", 0.1624, 0.8376, 0.1342], ["O", "18h", 0.1669, 0.8331, 0.934]], "relaxed_in": "r²SCAN+U (U = 2.5 eV on Fe)", "before_relaxation": {"source": "a calculated one from the Materials Project", "space_group": "R-3m", "cell": {"a": 5.537, "c": 33.852}, "sites": [["Sr", "6c", 0, 0, 0.4008], ["La", "3a", 0, 0, 0], ["La", "6c", 0, 0, 0.1981], ["Cu", "3b", 0, 0, 0.5], ["Fe", "6c", 0, 0, 0.1002], ["Fe", "6c", 0, 0, 0.2998], ["O", "9e", 0.5, 0, 0], ["O", "18h", 0.1614, 0.8386, 0.1346], ["O", "18h", 0.1664, 0.8336, 0.9339]]}}, "notes_on_the_results": {"notes": ["Through its 12 O, Sr shares faces with 6 La, 1 Cu and 7 Fe, and corners with 9 Sr and 3 La. Through its 12 O, La1 shares faces with 6 Sr and 8 Fe, and corners with 12 La. Through its 12 O, La2 shares faces with 3 Sr, 3 La, 3 Cu and 5 Fe, and corners with 3 Sr and 9 La. Through its 6 O, Cu shares faces with 2 Sr and 6 La, and corners with 6 Fe. Through its 6 O, Fe1 shares faces with 3 Sr and 5 La, and corners with 3 Cu and 3 Fe (Fe–O–Fe 179°). Through its 6 O, Fe2 shares faces with 4 Sr and 4 La, and corners with 6 Fe (Fe–O–Fe 179 to 180°).", "The formation energy is relative to fcc Sr (ferromagnetic in r²SCAN, unlike the real metal; the moments lower that metal by about 8 meV per Sr atom), double hcp La, fcc Cu, Fe's fitted energy and O₂'s fitted energy.", "The Fe ions lie on a symmetry axis and, by a rough count from the net moment, may have their d level partly filled, and no run started from a Jahn–Teller distortion that alternates from ion to ion. So r²SCAN+U could have missed a gap that needs such a distortion, or an order of the orbitals or charges.", "Occupations of the d shells' natural orbitals, out of 1 for each spin, with U = 2.5 eV on Fe: Fe1, majority 1.00 × 3, 0.92 × 2 and minority 0.30 × 2, 0.13, 0.12 × 2; Fe2, majority 1.00 × 3, 0.91 × 2 and minority 0.28 × 2, 0.14 × 3.", "The electrons with a U may settle in several states, and this is the lowest that a search found in this cell.", "The crystal comes out as a metal with its U, which suits insulators: a U favours moments, and an order of charges or orbitals that would open a gap can be missed."]}, "run_times": {"relaxation_and_ground_state": ["The learned potential PET-OMat, first guess at the structure, which DFT may not use (25 atoms): 10 s on 4 vCPUs (Intel Xeon).", "r²SCAN+U single point, 2 runs (25 atoms): 31 s (100 k-points, light settings) and 45 s (49 k-points, spin-polarised) on 4 vCPUs (AMD EPYC).", "r²SCAN+U single point, 7 runs (spin-polarised, light settings): from 22 s (25 atoms, 100 k-points) to 7.6 min (50 atoms, 50 k-points) on 16 vCPUs (AMD EPYC), summing to 23 min.", "r²SCAN+U single point (100 atoms, 64 k-points, spin-polarised, light settings): 4.4 min on 32 vCPUs (AMD EPYC).", "r²SCAN+U search for the lowest filling of the orbitals, 2 runs (25 atoms, 16 k-points, spin-polarised, light settings): 19 to 25 s each on 4 vCPUs (AMD EPYC).", "r²SCAN+U single point, 4 runs (25 atoms, spin-polarised): from 14 s (25 k-points, light settings) to 22 s (49 k-points) on 4 vCPUs (AMD EPYC), summing to 70 s.", "r²SCAN+U single point, 15 runs (spin-polarised): from 9 s (25 atoms, 100 k-points, light settings) to 58 s (25 atoms, 392 k-points) on 16 vCPUs (AMD EPYC), summing to 5.9 min.", "r²SCAN+U relaxation, 3 runs (25 atoms, 196 k-points, spin-polarised): from 65 s (6 steps) to 2.1 min (8 steps) on 16 vCPUs, summing to 4.4 min.", "r²SCAN+U single point with band energies, 2 runs (25 atoms, 392 k-points, spin-polarised): 33 s (bands at 20 k-points) and 59 s (bands at 94 k-points) on 16 vCPUs (AMD EPYC).", "Together these used 12 vCPU-hours."]}}